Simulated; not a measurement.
{"formula": "Sc4InN2S", "space_group": "P-6m2", "property": "plasma frequency and Fermi velocity", "method": {"name": "r²SCAN", "program": "The DFT code and BoltzTraP2 26.3.1", "known_error": "In our tests on 28 metals, its plasma frequencies missed the measured ones by 13% in the median and were mostly too high, most of all in the magnets Fe and FeSn, at 1.7 and 2.6 times the measured."}, "notes": ["BoltzTraP2 interpolated the bands from 320 irreducible k-points. The sums over the Fermi surface are at 300 K, without spin–orbit coupling. The plasma frequency is Drude's, unscreened. All electrons are taken to have one mean free path λ, which isn't calculated. Correlations that make electrons heavier are left out."], "structure": {"cell": {"a": 3.317, "c": 13.254}, "sites": [["Sc", "2g", 0, 0, 0.3672], ["Sc", "2h", "1/3", "2/3", 0.1872], ["In", "1a", 0, 0, 0], ["N", "2i", "2/3", "1/3", 0.2774], ["S", "1d", "1/3", "2/3", 0.5]], "relaxed_in": "r²SCAN", "starting_structure": "a calculated one from the Open Quantum Materials Database"}, "values": {"plasma_frequency_eV": 3.63, "rms_fermi_velocity_1e5_m_per_s": 4.18, "resistivity_times_mean_free_path_1e-16_ohm_m2": 16.5, "lowest_plasma_frequency_eV": 1.02, "highest_plasma_frequency_eV": 4.39, "resistivity_times_mean_free_path_along_best_axis_1e-16_ohm_m2": 11.3, "resistivity_times_mean_free_path_along_worst_axis_1e-16_ohm_m2": 174}, "ground_state": {"method": "r²SCAN", "program": "dft", "energy_above_hull_meV_per_atom": 40, "magnetic_order": "none"}, "notes_on_the_results": {"notes": ["The plasma frequency is 4.39 eV in the ab plane and 1.02 along c, with a root mean square of 3.63. On their own k-mesh, these sums have 0.46 states per eV and atom at the Fermi level.", "The resistivity times λ is 11.3 × 10⁻¹⁶ Ω m² in the ab plane and 174 along c, with a harmonic mean of 16.5."]}, "run_times": {"this_property": ["r²SCAN single point with band energies, 2 runs (8 atoms, 432 k-points): 17 s (bands at 72 k-points) and 19 s (bands at 132 k-points) on 4 vCPUs (AMD EPYC).", "r²SCAN single point with band energies, 3 runs (8 atoms, 432 k-points, bands at 320 k-points): 10 to 18 s each on 16 vCPUs (AMD EPYC), summing to 46 s.", "BoltzTraP2, band interpolation and Boltzmann transport, 3 runs (8 atoms, 3 bands): from 4 s (72 irreducible k-points) to 5 s (320 irreducible k-points) on 4 vCPUs (AMD EPYC), summing to 13 s.", "Together these used 16 vCPU-minutes."]}}